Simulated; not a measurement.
{"formula": "K3Na(SeO4)2", "space_group": "P-3m1", "property": "band gap under pressure", "method": {"name": "r²SCAN, from cells of slightly less and more volume with the shape and atoms relaxed, at 0 K", "program": "dft", "known_error": "In our tests of r²SCAN on nine mostly stiff crystals without moments, the gap's dE/d ln V was on average 1.0 eV from the measured one and its dE/dP 7 meV per GPa, though a soft crystal's error per GPa can be many times that."}, "notes": ["The remaining notes are on the crystal's structure and ground state.", "A measured crystal that otherwise matches it is reported with a distortion to a lower symmetry, which the calculated one lacks.", "The gap in r²SCAN is typically 20 to 30% too narrow, by our tests."], "caution": "Some of these results are doubtful; see the notes after them.", "values": {"gap_slope_with_pressure_meV_per_GPa": null, "gap_slope_with_log_volume_eV": null, "least_direct_gap_slope_with_log_volume_eV": -2.07, "hydrostatic_bulk_modulus_GPa": 34.2}, "structure": {"cell": {"a": 5.84, "c": 7.478}, "sites": [["K", "1a", 0, 0, 0], ["K", "2d", "1/3", "2/3", 0.3373], ["Na", "1b", 0, 0, 0.5], ["Se", "2d", "1/3", "2/3", 0.778], ["O", "2d", "1/3", "2/3", 0.9956], ["O", "6i", 0.181, 0.819, 0.698]], "relaxed_in": "r²SCAN", "starting_structure": "a calculated one from the Materials Project"}, "ground_state": {"method": "r²SCAN", "program": "dft", "energy_above_hull_meV_per_atom": 0, "band_gap_eV": 4.7, "magnetic_order": "none"}, "notes_on_the_results": {"notes": ["With 2% less and more volume (steps of 0.02 in ln V), and the shape and atoms relaxed, the pressure changes by +0.72 and −0.65 GPa, which is a bulk modulus of 34.2 GPa. Each 1% of volume changes a by 0.34% and c by 0.31%.", "The r²SCAN gap changes by +41 meV when squeezed and by −52 meV when stretched. Those make no single slope, as the top of the valence bands moves to another k-point when stretched. The squeezed side alone gives a dE/d ln V of −2.07 eV and the stretched side −2.61, and neither counts as a result.", "The least direct gap changes by +41 meV when squeezed and by −41 meV when stretched, so its dE/d ln V is −2.07 eV and its dE/dP is 60.5 meV per GPa."]}, "run_times": {"this_property": ["r²SCAN relaxation in a fixed cell, 5 runs (14 atoms, 240 k-points): from 6 s (1 step) to 16 s (5 steps) on 16 vCPUs (AMD EPYC), summing to 55 s.", "r²SCAN single point with band energies, 3 runs (14 atoms, 48 k-points): from 10 s to 14 s (both of those: bands at 35 k-points) on 4 vCPUs (AMD EPYC), summing to 36 s.", "Together these used 17 vCPU-minutes."]}}